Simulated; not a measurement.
{"formula": "TiPdIn2", "space_group": "P4/mmm", "property": "magnetic moments under pressure", "method": {"name": "r²SCAN, from cells of slightly less and more volume with the shape and atoms relaxed, at 0 K", "program": "dft", "known_error": "In our tests of r²SCAN on three strongly magnetic metals, the net moment's fall with pressure was within 12% of the measured one in two of them, but three times too small in YFe₂, and in 29 crystals whose d ln m/d ln V was 1 or more, another meta-GGA found no magnetic order in half, and typically differed by a factor of two in the rest."}, "caution": "The crystal's structure or ground state is in some doubt; see the notes after the results.", "structure": {"cell": {"a": 3.125, "c": 7.496}, "sites": [["Ti", "1a", 0, 0, 0], ["Pd", "1b", 0, 0, 0.5], ["In", "2h", 0.5, 0.5, 0.2661]], "relaxed_in": "r²SCAN", "starting_structure": "a calculated one from the Alexandria database"}, "values": {"log_moment_slope_with_log_volume": 8.88, "hydrostatic_bulk_modulus_GPa": 108}, "ground_state": {"method": "r²SCAN", "program": "dft", "energy_above_hull_meV_per_atom": 36, "magnetic_order": "antiferromagnetic"}, "notes_on_the_results": {"notes": ["With 2% less and more volume (steps of 0.02 in ln V), and the shape and atoms relaxed, in the same magnetic order, the pressure changes by +2.27 and −2.04 GPa, which is a bulk modulus of 108 GPa. Each 1% of volume changes a by 0.30% and c by 0.40%.", "The integral of the spin density's size, which is 0.21 μB per atom, changes by −18.63% when squeezed and by +16.88% when stretched, so d ln m/d ln V is 8.88.", "The remaining notes are on the crystal's structure and ground state.", "Only some starts reach its moments, and DFT often gives such a metal moments that the real one lacks, so this one's may not be real."]}, "run_times": {"this_property": ["r²SCAN relaxation in a fixed cell, 9 runs (8 atoms, 576 k-points, spin-polarised): from 11 s (1 step) to 19 s (3 steps) on 16 vCPUs, summing to 2.0 min."]}}